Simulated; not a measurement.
{"formula": "Sb3Te", "space_group": "Pmm2", "property": "plasma frequency and Fermi velocity", "method": {"name": "r²SCAN+rVV10", "program": "The DFT code and BoltzTraP2 26.3.1", "known_error": "In our tests on 28 metals, its plasma frequencies missed the measured ones by 13% in the median and were mostly too high, most of all in the magnets Fe and FeSn, at 1.7 and 2.6 times the measured."}, "notes": ["BoltzTraP2 interpolated the bands from 5104 irreducible k-points. The sums over the Fermi surface are at 300 K, without spin–orbit coupling. The plasma frequency is Drude's, unscreened. All electrons are taken to have one mean free path λ, which isn't calculated. Correlations that make electrons heavier are left out."], "structure": {"cell": {"a": 4.227, "b": 6.231, "c": 4.609}, "sites": [["Sb", "1a", 0, 0, 0], ["Sb", "1b", 0, 0.5, 0.0289], ["Sb", "1c", 0.5, 0, 0.563], ["Te", "1d", 0.5, 0.5, 0.5304]], "relaxed_in": "r²SCAN+rVV10", "starting_structure": "a calculated one from the Alexandria database"}, "values": {"plasma_frequency_eV": 7.43, "rms_fermi_velocity_1e5_m_per_s": 10.9, "resistivity_times_mean_free_path_1e-16_ohm_m2": 10.6, "lowest_plasma_frequency_eV": 6.25, "highest_plasma_frequency_eV": 8.62, "resistivity_times_mean_free_path_along_best_axis_1e-16_ohm_m2": 8.06, "resistivity_times_mean_free_path_along_worst_axis_1e-16_ohm_m2": 13.6}, "ground_state": {"method": "r²SCAN+rVV10", "program": "dft", "energy_above_hull_meV_per_atom": 86, "magnetic_order": "none"}, "notes_on_the_results": {"notes": ["The plasma frequency is 8.62 eV along b, 7.23 along c and 6.25 along a, with a root mean square of 7.43. On their own k-mesh, these sums have 0.54 states per eV and atom at the Fermi level.", "The resistivity times λ is 8.06 × 10⁻¹⁶ Ω m² along b, 11.6 along c and 13.6 along a, with a harmonic mean of 10.6."]}, "run_times": {"this_property": ["r²SCAN+rVV10 single point with band energies (4 atoms, 392 k-points, bands at 120 k-points): 20 s on 4 vCPUs (AMD EPYC).", "r²SCAN+rVV10 single point with band energies, 9 runs (4 atoms, 392 k-points): from 9 s (bands at 320 k-points) to 28 s (bands at 2,552 k-points) on 16 vCPUs (AMD EPYC), summing to 2.2 min.", "BoltzTraP2, band interpolation and Boltzmann transport, 4 runs (4 atoms, 7 bands): from 10 s (120 irreducible k-points) to 22 s (1,920 irreducible k-points) on 4 vCPUs (AMD EPYC), summing to 53 s.", "BoltzTraP2, band interpolation and Boltzmann transport (4 atoms, 7 bands, 5,104 irreducible k-points): 1.7 min on 32 vCPUs (AMD EPYC).", "Together these used 94 vCPU-minutes."]}}